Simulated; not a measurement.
{"material": "amorphous Sb₃₁Ge₁₁S₃₃Se₂₅", "family": "selector and phase-change alloys", "design": {"base": "S", "second": "Sb", "second_percent": 31, "third": "Ge", "third_percent": 11, "fourth": "Se", "fourth_percent": 25}, "nominal_atomic_percent": {"Ge": 11.0, "S": 33.0, "Sb": 31.0, "Se": 25.0}, "method": "One cell of this glass, which learned potentials quenched from the melt and DFT then relaxed. One cell's values scatter about the glass's. The melts were cooled under a load, which was chosen to bring six trial glasses near their measured densities. So fast a quench leaves more disorder than a real glass has, and the composition may really crystallise or unmix. VASP then calculated the cells in r²SCAN+rVV10 at one k-point, without spin. A cell counts as relaxed if no force is over 0.15 eV/Å. A learned potential proposes how the ions follow a strain or a field, and directions in which it slides are pinned. That can leave one cell's modulus a fifth too high. The moduli are Voigt's averages, an upper bound. Neighbours are counted within 0.4 Å of the sum of their covalent radii but not across four-membered rings, and their means are over the atoms. The mean bond length averages each kind of bond's median. The formation energy is from the elements' crystals and molecules, whose runs had their own cutoff and k-meshes, with no correction. The electrons' responses are plain r²SCAN's. The spectrum is of independent electrons on a finer mesh, with the empty bands raised by HSE06's shift. Tauc's line is fitted where α is 100,000 to 400,000 per cm. The index is at 1550 nm, from that spectrum alone. The index leaves out the defects' absorption, below the Tauc gap or under 0.25 eV in r²SCAN. A nearly gapless cell's index can be a fifth from the others'.", "check_against_measurements": {"summary": "Against measurements on chalcogenide films and glasses, this method's mean error, and its root-mean-square error in a change, were: density 3% low and 4% (32 cases, and 1 with no value); Young's modulus 14% low and 20% (32 cases); index 7% high and 11% (18 cases); dielectric constant κ 4% high and 24% (8 cases, and 2 with no value); Tauc gap 22% low and 29% (27 cases). Over amorphous materials of all sorts, they were 1% high and 2% for 50 bond lengths, and 1% high and 13% for 53 coordination numbers. Between like materials the Tauc gap did no better than predicting no change. There were too few cases to judge dielectric constant κ. No formation energy or thermal conductivity was compared.", "properties": {"density": {"bar": "met", "least_change_taken_as_resolved": "10%"}, "Young's modulus": {"bar": "missed, with an error in a change of 20%, against a bar of 13% and 44% for predicting no change", "least_change_taken_as_resolved": "22%"}, "refractive index": {"bar": "missed, with an error in a change of 11%, against a bar of 3.5% and 22% for predicting no change", "least_change_taken_as_resolved": "13%"}, "mean bond length": {"bar": "missed, with an error in a change of 2.7% among films, against a bar of 2% and 22% for predicting no change", "least_change_taken_as_resolved": "4%"}, "mean coordination number": {"bar": "missed, with an error in a change of 13% (15% among films), against a bar of 10% and 69% for predicting no change", "least_change_taken_as_resolved": "17%"}}, "failed": {"Tauc gap, between like materials": "an error in a change of 29%, against a bar of 9% and 24% for predicting no change"}}, "atoms_in_the_cell": {"Ge": 11, "S": 34, "Sb": 32, "Se": 26}, "density_g_per_cm3": 4.445, "youngs_modulus_gpa": 17.831, "mean_coordination": 2.505, "mean_bond_length_angstrom": 2.501, "formation_energy_ev_per_atom": -0.195, "static_dielectric_constant": 18.329, "refractive_index": 2.963, "tauc_gap_ev": 1.476, "bulk_modulus_gpa": 17.541, "shear_modulus_gpa": 6.7, "electronic_dielectric_constant": 8.663, "hse06_gap_between_levels_at_gamma_ev": 1.283, "failures": [], "structure_from_the_learned_potential": {"cubic_cell_side_angstrom": 14.296, "positions_angstrom": {"Ge": [[0.705, 9.442, 9.823], [9.876, 2.963, 12.232], [4.308, 3.431, 11.648], [5.267, 5.696, 5.219], [8.613, 7.458, 12.153], [0.289, 0.661, 2.49], [9.435, 0.749, 9.422], [1.084, 12.943, 12.865], [1.317, 1.57, 5.809], [1.764, 7.471, 11.277], [3.169, 8.4, 0.228]], "S": [[3.564, 4.736, 13.294], [2.159, 12.476, 10.74], [12.798, 14.164, 1.394], [13.652, 10.911, 2.041], [3.976, 0.719, 8.192], [2.297, 10.656, 4.646], [10.733, 14.045, 7.909], [1.744, 13.399, 3.005], [9.303, 6.015, 3.691], [13.272, 7.981, 8.994], [10.81, 9.969, 10.283], [10.903, 2.142, 10.374], [4.809, 13.126, 5.413], [11.467, 4.424, 12.982], [0.636, 5.404, 4.147], [7.911, 2.973, 1.28], [1.943, 10.019, 13.565], [5.083, 4.334, 9.754], [8.248, 0.259, 5.246], [6.975, 13.164, 1.763], [10.462, 7.929, 13.301], [5.425, 12.868, 12.855], [6.246, 2.424, 12.291], [13.494, 11.608, 8.693], [13.882, 0.474, 12.075], [10.058, 3.218, 6.539], [7.284, 9.237, 11.981], [10.36, 7.41, 6.997], [8.12, 9.568, 2.585], [1.881, 5.579, 9.921], [13.473, 9.236, 5.598], [12.664, 4.655, 9.066], [9.443, 6.546, 10.295], [3.466, 5.413, 6.541]], "Sb": [[4.629, 13.221, 0.913], [8.488, 3.923, 4.763], [7.79, 11.088, 0.58], [9.651, 1.3, 1.727], [13.579, 2.337, 8.897], [8.392, 12.173, 4.626], [10.237, 5.299, 1.304], [4.067, 11.206, 11.526], [12.744, 5.008, 5.241], [0.358, 5.416, 1.723], [7.916, 10.402, 9.799], [11.279, 10.383, 2.363], [11.656, 6.535, 11.537], [8.234, 8.557, 6.318], [14.229, 5.878, 7.592], [11.976, 12.136, 10.551], [4.184, 6.982, 12.498], [5.171, 1.16, 6.076], [0.218, 11.899, 4.288], [6.069, 2.159, 2.744], [3.305, 12.741, 7.372], [0.599, 2.729, 11.466], [6.128, 0.225, 10.343], [13.046, 1.782, 14.163], [3.916, 6.422, 8.803], [11.491, 7.553, 4.737], [14.082, 8.982, 14.263], [1.543, 8.505, 5.63], [10.577, 0.91, 5.737], [6.358, 7.862, 2.226], [11.887, 9.79, 7.901], [7.683, 4.133, 11.127]], "Se": [[2.43, 9.095, 8.044], [4.441, 1.526, 0.864], [7.479, 1.802, 8.639], [10.991, 12.143, 4.286], [10.253, 11.863, 0.44], [10.183, 0.912, 13.52], [5.16, 4.662, 3.031], [12.39, 6.797, 1.718], [4.738, 9.742, 1.417], [5.144, 7.982, 4.545], [7.437, 5.719, 13.242], [13.71, 1.773, 4.419], [0.171, 6.649, 12.893], [1.304, 3.243, 7.525], [0.92, 13.76, 6.797], [5.535, 11.778, 9.407], [8.806, 11.068, 6.998], [11.414, 3.189, 2.327], [7.141, 5.187, 6.588], [2.916, 1.561, 11.377], [1.505, 7.829, 1.943], [3.234, 2.197, 4.636], [13.379, 11.418, 12.632], [8.515, 13.528, 10.998], [7.003, 8.259, 8.549], [1.167, 2.189, 0.956]]}}, "structure_relaxed_by_dft": {"cubic_cell_side_angstrom": 14.306, "positions_angstrom": {"Ge": [[0.602, 9.462, 10.045], [9.896, 2.961, 12.184], [4.364, 3.351, 11.545], [5.108, 5.686, 4.985], [8.485, 7.4, 12.139], [0.358, 0.738, 2.528], [9.525, 0.7, 9.384], [1.185, 12.99, 12.922], [1.379, 1.659, 5.849], [1.572, 7.395, 11.319], [3.315, 8.085, 0.356]], "S": [[3.593, 4.794, 13.02], [2.208, 12.491, 10.779], [12.83, 14.301, 1.462], [13.817, 11.169, 2.051], [4.053, 0.636, 8.174], [2.34, 10.726, 4.823], [10.85, 14.062, 7.855], [1.822, 13.491, 3.085], [9.194, 6.011, 3.741], [13.171, 8.003, 9.131], [10.904, 10.164, 10.46], [10.988, 2.073, 10.378], [4.81, 13.131, 5.317], [11.42, 4.442, 12.976], [0.534, 5.393, 4.39], [7.906, 3.014, 1.174], [2.074, 9.834, 13.702], [5.005, 4.089, 9.538], [8.239, 0.134, 5.22], [7.102, 13.146, 1.675], [10.26, 7.939, 13.373], [5.433, 12.843, 12.85], [6.319, 2.352, 12.221], [13.505, 11.66, 8.655], [13.973, 0.536, 12.132], [9.917, 3.175, 6.553], [7.054, 9.111, 11.921], [10.268, 7.454, 7.068], [8.421, 9.483, 2.381], [1.731, 5.486, 9.947], [13.469, 9.334, 5.733], [12.683, 4.67, 9.17], [9.424, 6.58, 10.295], [3.392, 5.731, 6.297]], "Sb": [[4.742, 13.087, 0.928], [8.435, 3.86, 4.688], [7.974, 11.084, 0.5], [9.634, 1.321, 1.692], [13.694, 2.412, 8.9], [8.51, 12.083, 4.549], [10.08, 5.314, 1.424], [4.065, 11.154, 11.59], [12.611, 5.127, 5.363], [0.185, 5.571, 1.968], [7.741, 10.166, 9.751], [11.47, 10.509, 2.409], [11.608, 6.613, 11.665], [8.177, 8.556, 6.265], [14.177, 6.012, 7.713], [12.116, 12.295, 10.615], [4.146, 7.029, 12.077], [5.209, 1.141, 6.076], [0.269, 11.997, 4.35], [6.052, 2.218, 2.664], [3.322, 12.69, 7.256], [0.728, 2.773, 11.48], [6.213, 0.206, 10.325], [13.12, 1.853, 14.183], [3.926, 6.353, 9.093], [11.55, 7.745, 4.902], [14.195, 8.945, 0.128], [1.561, 8.532, 5.802], [10.534, 0.915, 5.691], [6.584, 7.837, 2.008], [11.832, 9.909, 8.07], [7.704, 4.098, 11.016]], "Se": [[2.375, 9.08, 8.256], [4.498, 1.386, 0.801], [7.567, 1.772, 8.627], [11.126, 12.16, 4.43], [10.426, 11.985, 0.53], [10.224, 0.927, 13.512], [5.043, 4.639, 2.768], [12.199, 6.851, 1.84], [5.084, 9.702, 1.024], [5.235, 7.955, 4.227], [7.255, 5.625, 13.13], [13.758, 1.807, 4.468], [0.103, 6.574, 13.1], [1.396, 3.352, 7.538], [0.97, 13.863, 6.862], [5.538, 11.678, 9.452], [8.617, 11.074, 6.986], [11.34, 3.226, 2.383], [6.88, 4.965, 6.414], [2.947, 1.482, 11.388], [1.15, 7.974, 2.256], [3.29, 2.268, 4.657], [13.496, 11.515, 12.655], [8.581, 13.441, 10.886], [6.792, 8.115, 8.406], [1.218, 2.262, 0.974]]}}, "run_times": ["melt and quench on a learned NEP in LAMMPS, and an anneal on PET-MAD-S 1.6, 6 runs (97 to 103 atoms): 733 to 1,381 s each on 4 vCPUs (AMD EPYC, Intel Xeon).", "r²SCAN+rVV10 relaxation in VASP, 6 runs (97 to 103 atoms): 1,044 to 3,124 s each on 16 vCPUs (AMD EPYC, Intel Xeon).", "r²SCAN response to a field in VASP, 4 runs (97 to 103 atoms): 1,404 to 3,698 s each on 16 vCPUs (AMD EPYC, Intel Xeon).", "r²SCAN+rVV10 force constants in VASP, 3 runs (97 to 103 atoms): 685 to 744 s each on 16 vCPUs (AMD EPYC).", "r²SCAN+rVV10 elastic constants in VASP, 5 runs (97 to 103 atoms): 622 to 1,628 s each on 16 vCPUs (AMD EPYC, Intel Xeon).", "HSE06 levels in VASP, 4 runs (97 to 103 atoms): 142 to 259 s each on 16 vCPUs (AMD EPYC, Intel Xeon).", "r²SCAN optical spectrum in VASP, 4 runs (97 to 103 atoms): 643 to 1,464 s each on 16 vCPUs (AMD EPYC).", "r²SCAN+rVV10 elastic constants in VASP, with no result: 217 s on 16 vCPUs (AMD EPYC)."]}